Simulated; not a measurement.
{"formula": "AgGaSiS4", "space_group": "I-4", "property": "elastic stiffness", "method": {"name": "r²SCAN, from the stresses under strains of about 1% with the atoms relaxed, at 0 K", "program": "dft", "known_error": "In our tests of r²SCAN on semiconductors and insulators without moments, the bulk modulus was typically 6% from the measured one (167 crystals), and the shear modulus 4%, mostly too high (57)."}, "notes": ["The constants are the independent ones, in Voigt's notation, with x along a and y in the plane of a and b.", "The first three moduli are a polycrystal's, as Hill's means of Reuss's and Voigt's bounds, and they give the sound speeds and the Debye temperature. The hydrostatic bulk modulus is a single crystal's, in the limit of zero pressure. The minimum conductivity is Cahill's estimate of what vibrations alone would carry in the same solid fully disordered, at high temperature, and isn't the crystal's.", "An elastically stable crystal can still have unstable vibrations.", "The remaining notes are on the crystal's structure and ground state.", "r²SCAN puts Cu's and Ag's filled d levels too high, so such a compound's gap is typically 0.6 to 1.1 eV too narrow, and can close."], "values": {"bulk_modulus_GPa": 43.8, "shear_modulus_GPa": 19.9, "young_modulus_GPa": 51.9, "poisson_ratio": 0.3, "elastically_stable": true, "elastic_constants_GPa": {"C11": 65.6, "C12": 23.5, "C13": 39.4, "C33": 61.4, "C44": 27.7, "C66": 22.9, "C16": -1.4}, "density_g_per_cm3": 3.58, "hydrostatic_bulk_modulus_GPa": 43.5, "bulk_modulus_bounds_GPa": [43.5, 44.1], "shear_modulus_bounds_GPa": [18.2, 21.7], "universal_anisotropy_index": 0.97, "bulk_over_shear_modulus": 2.2, "young_moduli_along_x_y_z_GPa": [40.2, 40.2, 26.6], "linear_compressibilities_along_x_y_z_per_TPa": [9.3, 9.3, 4.35], "longitudinal_sound_speed_km_per_s": 4.44, "transverse_sound_speed_km_per_s": 2.36, "mean_sound_speed_km_per_s": 2.64, "debye_temperature_K": 280, "minimum_lattice_thermal_conductivity_W_per_m_K": 0.65}, "structure": {"cell": {"a": 5.735, "c": 9.425}, "sites": [["Ag", "2a", 0, 0, 0], ["Ga", "2b", 0, 0, 0.5], ["Si", "2c", 0, 0.5, 0.25], ["S", "8g", 0.2093, 0.253, 0.3617]], "relaxed_in": "r²SCAN", "starting_structure": "a calculated one from the Alexandria database"}, "ground_state": {"method": "r²SCAN", "program": "dft", "energy_above_hull_meV_per_atom": 0, "magnetic_order": "none"}, "run_times": {"this_property": ["r²SCAN relaxation in a fixed cell for the elastic constants, 3 runs (7 atoms, 5×5×5 k-mesh): from 8 s (1 step) to 27 s (5 steps) on 4 vCPUs (AMD EPYC), summing to 62 s.", "r²SCAN relaxation in a fixed cell for the elastic constants, 2 runs (7 atoms, 5×5×5 k-mesh): 14 s (5 steps) and 15 s (6 steps) on 16 vCPUs (AMD EPYC).", "Together these used 12 vCPU-minutes."]}}